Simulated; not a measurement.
{"formula": "La6IrP2Se3", "space_group": "C2/m", "property": "Bader charges", "method": {"name": "r²SCAN+rVV10, with Bader's analysis of the density", "program": "our DFT code", "known_error": "In our tests on over 100 crystals, our DFT code's and VASP's mean charges of an element differed by 0.01 e in the median, and by about 0.3 e at most, in perchlorates, where our DFT code's match a calculation with all the electrons."}, "notes": ["Sites are numbered by element in the order of the structure's list, and are given only where an element's atoms differ by 0.05 e or more.", "A Bader charge is not an oxidation state: in a salt it's usually smaller, and in an alloy it also counts how the atoms share the space.", "Our own script averages the atoms' charges, and gives any maximum of the density on a bond between two like atoms of a non-metal or metalloid to those atoms.", "Electrons between the atoms, as in an electride, count as an atom's unless the density has a maximum there.", "The values leave out spin–orbit coupling."], "values": {"mean_charges_e": {"La": 1.62, "Ir": -1.89, "P": -1.82, "Se": -1.39}, "charges_of_unlike_sites_e": {"La1": 1.6, "La2": 1.65, "La3": 1.6}, "mean_basin_volumes_Å3": {"La": 22.6, "Ir": 33.5, "P": 31.9, "Se": 33.6}}, "structure": {"cell": {"a": 18.647, "b": 4.246, "c": 8.692, "beta": 104.09}, "sites": [["La", "4i", 0.158, 0, 0.09], ["La", "4i", 0.1707, 0, 0.5759], ["La", "4i", 0.4976, 0, 0.7619], ["Ir", "2a", 0, 0, 0], ["P", "4i", 0.334, 0, 0.6639], ["Se", "2c", 0, 0, 0.5], ["Se", "4i", 0.3302, 0, 0.1662]], "relaxed_in": "r²SCAN+rVV10", "starting_structure": "a calculated one from the Alexandria database"}, "ground_state": {"method": "r²SCAN+rVV10", "program": "our DFT code", "energy_above_hull_meV_per_atom": 26, "magnetic_order": "none"}, "run_times": {"this_property": ["Our DFT code, r²SCAN+rVV10 single point with Bader charges (12 atoms, 288 k-points): 20 s on 16 vCPUs (Intel Xeon)."]}}